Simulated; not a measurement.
{"formula": "Sr2CeO4", "space_group": "Pbam", "property": "spin–orbit splittings at the band edges", "method": {"name": "r²SCAN with spin–orbit coupling", "program": "dft", "known_error": "In our tests on 11 semiconductors with no atom heavier than tellurium, r²SCAN's split-off energies were typically 5% under the measured ones (in Carrier and Wei, arXiv:cond-mat/0403409), while its gaps are usually too narrow, and its spin splittings have had only one test against measurement (Sakano et al., arXiv:1205.3005)."}, "notes": ["The bands, and so the gap, were made self-consistent with spin–orbit coupling, with no atom moved.", "The crystal has an inversion, which with time reversal keeps every level twofold, so no band's spins are split.", "Coordinates of k are in the reciprocal axes of the conventional cell.", "The remaining notes are on the crystal's structure and ground state.", "The gap in r²SCAN is typically 20 to 30% too narrow, by our tests."], "values": {"r²SCAN_gap_without_the_coupling_eV": 2.54, "r²SCAN_gap_with_the_coupling_eV": 2.44, "valence_top_at": "zone-boundary point k = (0, 0, 0.5)", "conduction_bottom_at": "zone-boundary point k = (0.5, 0.5, 0)", "valence_spin_splitting_meV": 0, "valence_spin_splitting_coefficient_α_eV_Å": 0, "conduction_spin_splitting_meV": 0, "conduction_spin_splitting_coefficient_α_eV_Å": 0}, "structure": {"cell": {"a": 6.118, "b": 10.336, "c": 3.617}, "sites": [["Sr", "4g", 0.0637, 0.3207, 0], ["Ce", "2b", 0, 0, 0.5], ["O", "4g", 0.2267, 0.0431, 0], ["O", "4h", 0.1434, 0.8058, 0.5]], "relaxed_in": "r²SCAN", "starting_structure": "a calculated one from the Materials Project"}, "ground_state": {"method": "r²SCAN", "program": "dft", "energy_above_hull_meV_per_atom": 0, "magnetic_order": "none"}, "notes_on_the_results": {"notes": ["Without the coupling, neither edge is a threefold level that lies clear of the other bands, so no split-off energy is given."]}, "run_times": {"this_property": ["r²SCAN+SOC single point with band energies (14 atoms, 48 k-points, with a search for the band edges over many further k-points): 1.8 min on 16 vCPUs (AMD EPYC)."]}}